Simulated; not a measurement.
{"material": "amorphous Si₄O₅N₂", "defect": "C in place of O", "method": "These results are calculated by density functional theory, in the hybrid HSE06 unless a key names another functional. The film is modelled by 6 periodic cells, with no surface, which were chosen from 32 for a low energy, a wide gap and few dangling bonds. First learned NEP potentials quenched them from the melt at about 4 K/ps and a chosen density, with springs against gas molecules, and the learned PET-MAD-S 1.6 annealed those. r²SCAN then aged each by keeping whichever of over 100 local disturbances lowered it, and r²SCAN+rVV10 relaxed it to zero stress. Plain r²SCAN then relaxed its atoms once more. Each site is a random O atom of a cell. The film only relaxes about the defect, and isn't melted or annealed with it, so an impurity that was there during growth may be bonded otherwise. Our plane-wave PAW DFT code relaxed each charge at fixed volume and spin, first in r²SCAN (500 eV) from distorted starts and from the neighbouring charges' structures, and then in HSE06 (450 eV) from the best of those, at the k-point (¼, ¼, ¼), with Γ too for the band edges. Spin–orbit coupling and zero-point motion are left out. Charged cells have Kumagai and Oba's correction, and vertical levels that of Gake et al., both in our own code, with the film's dielectric constants from perturbation theory in r²SCAN, at Γ in one to three of its cells.", "known_error": "In our tests, mostly on vacancies, H and main-group guests in oxides and nitrides, a site's thermodynamic level in HSE06 moved by 0.05 eV in VASP at the same structures (root mean square), by 0.2 in a cell four times as large, and by 0.2 with 60% more starts, which moved a mean of six sites by 0.1. Most hardly moved, and a few by 1 eV or more. Those starts moved HSE06's vertical levels by 0.4 eV, and formation energies in both HSE06 and r²SCAN by 0.2, apart from two sites in Si₃N₄. Where we compared them, HSE06's gaps of such cells lay from about 1.5 eV under measured ones (SiO₂ and AlN) to about 1 over (Nb₂O₅), so whether a level near an edge is in a real film's gap isn't settled.", "check_against_measurements": "We found no measured level of an identified defect in an amorphous nitride. In HSE06, eleven vertical levels in amorphous oxides were 0.9 eV from measured absorption, photoemission and detrapping energies (root mean square), which misses our bar of 0.6, though an absorption also has the attraction that these leave out. The error in a change was 1.2 eV, against 2.1 for predicting none. HSE06's thermodynamic levels in two silicate glasses failed against redox potentials in melts: under 80% of pairs were in order, and changes were worse than predicting none. A melt compensates each charge and these cells don't, and the errors follow the defect's charge, by about 1 eV for each unit.", "warnings": ["Some of these results are doubtful; see the notes after them."], "definitions": "A level is the Fermi level at which two relaxed charges are equal in energy, whatever barrier lies between them. A vertical level keeps the atoms of its first charge, and has no attraction between electron and hole. Each method's edges are its own highest filled and lowest empty levels of the same cell with nothing added. They can be tail states, and they and the film's own traps can lie on the miscoordinated atoms that a fast quench leaves. U is the level at which a charge gains an electron less that at which it loses one. It is given only at sites where every carrier is on or beside the defect, so its mean needn't be the difference of the mean levels. A carrier counts as spread if under about half of it lies in a sphere of 15 atoms' volume. So small a cell can't hold a shallow, hydrogen-like state. A state with no unpaired electron is spin-restricted. Each method has its own state of each charge, which is the lowest that it found, except that one with a spread carrier has to be 0.7 eV lower to count, and one with a carrier trapped elsewhere 0.5 eV. Charges that weren't tried can be lower, as the film itself can trap further carriers. A bond is any contact within 0.45 Å of the covalent radii's sum that no third atom bridges at over 80°. Formation energies have the Fermi level at the method's own valence edge, and exchange atoms with graphite and O₂ molecules. They leave out what the glass itself gained, where undoing the defect shows a gain. An atom's spin or share is that in its Voronoi cell.", "charges_tried": ["+2", "+1", "0", "−1", "−2"], "site": "4 of 6", "place_angstrom": [11.31, 11.01, 8.44], "bonds_of_the_O_that_was_there_in_r2scan": "Si at 1.61, Si at 1.63 Å", "the_host_cells_atoms_by_number_of_bonds_in_r2scan": {"N": {"3": 20}, "O": {"2": 50}, "Si": {"4": 40}}, "structure_before_relaxing_made_from_the_r2scan_host": {"lattice_angstrom": [[11.634, 0.081, 0.13], [0.072, 10.887, 0.218], [0.131, 0.229, 11.407]], "positions_angstrom": {"N1": [5.5, 7.4, 11.11], "N2": [5.78, 10.94, 4.86], "N3": [0.69, 7.97, 0.64], "N4": [2.12, 9.98, 9.23], "N5": [9.8, 7.62, 12.07], "N6": [10.91, 5.09, 2.33], "N7": [3.94, 0.5, 9.6], "N8": [4.57, 8.75, 9.26], "N9": [9.28, 4.69, 0.34], "N10": [4.95, 4.87, 10.03], "N11": [6.13, 4.45, 7.3], "N12": [11.59, 7.49, 3.46], "N13": [0.51, 0.34, 4.69], "N14": [11.84, 6.14, 11.01], "N15": [1.89, 5.86, 1.93], "N16": [-0.2, 3.01, 0.3], "N17": [7.74, 4.02, 9.64], "N18": [2.92, 6.78, 10.64], "N19": [6.68, 0.52, 10.71], "N20": [10.61, 3.16, 5.19], "O21": [3.92, 6.02, 3.93], "O22": [7.98, 4.08, 4.97], "O23": [8.92, 4.46, 7.3], "O24": [6.73, 4.95, 0.52], "O25": [9.63, 2.28, 8.35], "O26": [8.79, 9.92, 0.2], "O27": [10.57, 6.12, 5.68], "O28": [1.85, 9.17, 4.85], "O29": [2.54, 2.8, 7.56], "O30": [9.46, 2.97, 2.76], "O31": [3.2, 11.35, 3.69], "O32": [6.92, 0.56, 2.13], "O33": [2.06, 4.56, 9.42], "O34": [8.93, 7.74, 4.4], "O35": [6.54, 7.03, 8.44], "O36": [5.43, 2.13, 3.46], "O37": [8.08, 1.61, 4.38], "O38": [3.67, 5.8, 7.96], "O39": [4.35, 5.2, 1.32], "O40": [0.36, 2.37, 2.86], "O41": [11.3, 8.68, 9.73], "O42": [5.16, 6.63, 6.15], "O43": [5.59, 2.44, 9.02], "O44": [0.9, 9.08, 7.18], "O45": [1.57, 0.88, 11.17], "O46": [10.46, 4.46, 9.43], "O47": [3.73, 4.32, 5.83], "O48": [0.88, 5.04, 4.41], "O49": [5.04, 1.81, 0.3], "O50": [1.63, 2.74, 5.1], "O51": [3.3, 9.46, 11.58], "O52": [7.85, 8.63, 2.26], "O53": [4.09, 7.69, 2.33], "O54": [0.49, 4.34, 7.08], "O55": [3.92, 1.74, 5.64], "O56": [10.64, 1.11, 10.55], "O57": [4.25, 10.2, 7.05], "O58": [8.82, 10.91, 9.17], "O59": [4.41, 8.71, 4.84], "O60": [7.68, 6.39, 6.2], "O61": [1.29, 9.88, 2.48], "O62": [7.36, 8.97, 9.81], "O63": [6.49, 8.84, 6.5], "O64": [10.79, 8.93, 5.56], "O65": [0.68, 2.49, 9.22], "O66": [7.64, 2.49, 0.63], "O67": [10.43, 9.51, 2.14], "O68": [8.31, 6.04, 2.57], "O69": [6.32, 7.25, 3.83], "Si70": [7.95, 4.17, 11.35], "Si71": [6.58, 1.28, 0.72], "Si72": [6.5, 7.27, 6.83], "Si73": [11.42, 4.7, 5.72], "Si74": [4.72, 7.48, 3.86], "Si75": [5.26, 1.36, 10.18], "Si76": [3.51, 6.12, 2.35], "Si77": [9.15, 8.89, 1.35], "Si78": [1.83, 10.48, 3.87], "Si79": [2.94, 2.93, 6.01], "Si80": [4.4, 1.12, 4.25], "Si81": [6.09, 8.05, 9.62], "Si82": [3.78, 10.1, 8.61], "Si83": [0.57, 9.61, 8.66], "Si84": [5.26, 9.67, 5.84], "Si85": [7.92, 10.36, 10.37], "Si86": [3.96, 8.17, 10.79], "Si87": [9.54, 5.86, 1.53], "Si88": [7.63, 4.78, 6.4], "Si89": [11.87, 8.76, 2.27], "Si90": [5.44, 5.73, 11.47], "Si91": [0.53, 9.64, 5.71], "Si92": [7.81, 7.39, 3.3], "Si93": [6.11, 3.98, 9.0], "Si94": [10.92, 4.71, 10.96], "Si95": [0.54, 5.82, 3.02], "Si96": [-0.7, 3.27, 1.98], "Si97": [10.08, 0.9, 9.03], "Si98": [10.47, 7.53, 4.8], "Si99": [3.39, 5.48, 9.53], "Si100": [2.67, 10.72, 10.69], "Si101": [0.36, 1.9, 10.71], "Si102": [11.21, 7.77, 11.09], "Si103": [0.3, 2.05, 4.48], "Si104": [6.72, 1.08, 3.67], "Si105": [1.36, 3.61, 8.29], "Si106": [9.04, 2.97, 4.35], "Si107": [9.17, 3.78, 8.72], "Si108": [1.47, 6.44, 0.34], "Si109": [4.63, 5.24, 6.79], "C110": [11.31, 11.01, 8.44]}}, "gap_in_hse06_ev": 5.61, "gap_in_r2scan_ev": 4.63, "levels": [{"charges": "+2/+1", "above_valence_edge_in_hse06_ev": 0.25, "below_conduction_edge_in_hse06_ev": 5.36, "above_valence_edge_in_r2scan_ev": -0.4}, {"charges": "+1/0", "above_valence_edge_in_hse06_ev": 1.89, "below_conduction_edge_in_hse06_ev": 3.72, "above_valence_edge_in_r2scan_ev": 0.62}, {"charges": "0/−1", "above_valence_edge_in_hse06_ev": 1.62, "below_conduction_edge_in_hse06_ev": 3.99, "above_valence_edge_in_r2scan_ev": 1.4}, {"charges": "−1/−2", "above_valence_edge_in_hse06_ev": 3.99, "below_conduction_edge_in_hse06_ev": 1.62, "above_valence_edge_in_r2scan_ev": 3.33}, {"charges": "+1/−1", "above_valence_edge_in_hse06_ev": 1.75, "below_conduction_edge_in_hse06_ev": 3.85, "above_valence_edge_in_r2scan_ev": 1.01}], "vertical_levels": [{"from_charge": "+2", "to_charge": "+1", "above_valence_edge_in_hse06_ev": 1.63, "below_conduction_edge_in_hse06_ev": 3.98}, {"from_charge": "+1", "to_charge": "+2", "above_valence_edge_in_hse06_ev": -1.01, "below_conduction_edge_in_hse06_ev": 6.62, "notes_on_hse06": ["Here it lies within the valence band."]}, {"from_charge": "+1", "to_charge": "0", "above_valence_edge_in_hse06_ev": 3.37, "below_conduction_edge_in_hse06_ev": 2.24}, {"from_charge": "0", "to_charge": "−1", "above_valence_edge_in_hse06_ev": 4.18, "below_conduction_edge_in_hse06_ev": 1.43}, {"from_charge": "−1", "to_charge": "0", "above_valence_edge_in_hse06_ev": 0.49, "below_conduction_edge_in_hse06_ev": 5.12}, {"from_charge": "−1", "to_charge": "−2", "above_valence_edge_in_hse06_ev": 5.26, "below_conduction_edge_in_hse06_ev": 0.35}, {"from_charge": "−2", "to_charge": "−1", "above_valence_edge_in_hse06_ev": 2.82, "below_conduction_edge_in_hse06_ev": 2.78}], "u_by_charge_in_hse06_ev": {"+1": 1.64, "0": -0.27, "−1": 2.37}, "states_in_hse06": [{"charge": "+2", "unpaired_electrons": 0, "carriers": "on or beside the defect", "lowest_of_the_charges_tried_at_fermi_levels": "below 0.25 eV", "formation_energy_in_r2scan_ev": 7.7, "correction_included_in_hse06_ev": 1.41, "bonds_of_the_added_C": "O at 1.24, Si at 1.89, Si at 1.90 Å", "new_bonds_between_anions": ["O44–C110 at 1.24 Å"], "other_minima": [{"uncorrected_energy_over_this_in_hse06_ev": 0.92, "unpaired_electrons": 2, "carriers": "some trapped elsewhere in the film"}], "unpaired_electrons_tried_in_either_method": [0, 2], "starts": {"HSE06": 2, "r²SCAN": 18}, "largest_force_ev_per_angstrom": 0.016, "relaxed_positions_of_atoms_that_moved_over_0.15_angstrom": {"N13": [0.28, 0.51, 4.16], "N17": [7.67, 4.16, 9.67], "O25": [9.46, 2.32, 8.61], "O28": [1.74, 9.69, 5.36], "O34": [9.0, 7.82, 4.53], "O40": [0.48, 2.69, 2.73], "O44": [-0.39, 11.05, 6.85], "O52": [7.96, 8.74, 2.42], "O56": [10.85, 0.9, 10.52], "O58": [8.93, 10.75, 9.22], "O61": [1.54, 9.62, 2.69], "O64": [10.89, 8.92, 5.8], "O67": [10.57, 9.55, 2.19], "Si77": [9.23, 8.97, 1.47], "Si83": [0.6, 9.52, 9.0], "Si91": [0.18, 10.14, 5.5], "Si92": [7.86, 7.48, 3.43], "Si102": [11.19, 7.7, 11.27], "Si103": [0.3, 2.23, 4.27], "C110": [11.23, 10.89, 8.19]}}, {"charge": "+1", "unpaired_electrons": 1, "carriers": "on or beside the defect", "lowest_of_the_charges_tried_at_fermi_levels": "above 0.25 eV and below 1.75 eV", "formation_energy_in_r2scan_ev": 7.31, "correction_included_in_hse06_ev": 0.35, "bonds_of_the_added_C": "O at 1.33, Si at 1.79, Si at 1.84 Å", "new_bonds_between_anions": ["O44–C110 at 1.33 Å"], "atoms_with_most_spin": [{"atom": "C110", "spin": 0.65}, {"atom": "O44", "spin": 0.14, "from_the_added_atom_angstrom": 1.3, "bonds": "C at 1.33, Si at 1.64 Å"}], "other_minima": [{"uncorrected_energy_over_this_in_hse06_ev": 1.72, "unpaired_electrons": 1}], "unpaired_electrons_tried_in_either_method": [1, 3], "starts": {"HSE06": 2, "r²SCAN": 18}, "largest_force_ev_per_angstrom": 0.042, "relaxed_positions_of_atoms_that_moved_over_0.15_angstrom": {"N4": [2.17, 9.85, 9.13], "N13": [0.31, 0.54, 4.11], "O27": [10.66, 6.22, 5.82], "O28": [1.79, 9.72, 5.27], "O34": [9.04, 7.84, 4.54], "O40": [0.52, 2.74, 2.74], "O41": [11.26, 8.63, 9.87], "O44": [-0.03, 11.19, 6.85], "O52": [8.0, 8.75, 2.42], "O56": [10.68, 0.99, 10.45], "O61": [1.56, 9.65, 2.62], "O62": [7.42, 8.87, 9.97], "O64": [10.96, 9.0, 5.78], "O67": [10.59, 9.56, 2.15], "O68": [8.33, 6.13, 2.69], "O69": [6.38, 7.4, 3.89], "Si77": [9.24, 8.97, 1.44], "Si83": [0.56, 9.55, 8.95], "Si91": [0.26, 10.24, 5.55], "Si92": [7.91, 7.5, 3.44], "Si98": [10.59, 7.62, 4.95], "Si102": [11.21, 7.7, 11.25], "Si103": [0.33, 2.25, 4.28], "C110": [11.23, 10.84, 8.17]}}, {"charge": "0", "unpaired_electrons": 2, "carriers": "on or beside the defect", "formation_energy_in_r2scan_ev": 7.93, "bonds_of_the_added_C": "Si at 1.78, Si at 1.81 Å", "atoms_with_most_spin": [{"atom": "C110", "spin": 1.65}], "other_minima": [{"uncorrected_energy_over_this_in_hse06_ev": -0.44, "unpaired_electrons": 2, "carriers": "some trapped elsewhere in the film"}], "unpaired_electrons_tried_in_either_method": [0, 2], "starts": {"HSE06": 3, "r²SCAN": 22}, "largest_force_ev_per_angstrom": 0.057, "relaxed_positions_of_atoms_that_moved_over_0.15_angstrom": {"O23": [8.91, 4.63, 7.34], "O25": [9.49, 2.39, 8.29], "O41": [11.37, 8.52, 9.67], "O44": [1.05, 8.93, 7.12], "O56": [10.54, 1.18, 10.46], "O58": [8.66, 11.03, 9.14], "Si83": [0.66, 9.45, 8.59], "Si97": [9.93, 1.01, 8.95]}}, {"charge": "−1", "unpaired_electrons": 1, "carriers": "on or beside the defect", "lowest_of_the_charges_tried_at_fermi_levels": "above 1.75 eV and below 3.99 eV", "formation_energy_in_r2scan_ev": 9.33, "correction_included_in_hse06_ev": 0.36, "bonds_of_the_added_C": "Si at 1.81, Si at 1.85, Si at 1.93 Å", "atoms_with_most_spin": [{"atom": "C110", "spin": 0.81}], "unpaired_electrons_tried_in_either_method": [1], "starts": {"HSE06": 2, "r²SCAN": 14}, "largest_force_ev_per_angstrom": 0.016, "relaxed_positions_of_atoms_that_moved_over_0.15_angstrom": {"N13": [0.28, 0.47, 4.61], "O28": [1.82, 9.53, 5.36], "O31": [3.1, 11.39, 3.8], "O40": [0.41, 2.52, 2.84], "O44": [0.8, 8.49, 7.28], "O56": [10.76, 0.96, 10.26], "O58": [8.89, 10.79, 9.07], "O61": [1.37, 9.72, 2.74], "Si78": [1.69, 10.56, 4.11], "Si83": [0.63, 9.34, 8.62], "Si91": [0.35, 9.79, 6.16], "Si97": [10.16, 0.8, 8.72], "C110": [11.4, 10.8, 7.88]}}, {"charge": "−2", "unpaired_electrons": 0, "lowest_of_the_charges_tried_at_fermi_levels": "above 3.99 eV", "formation_energy_in_r2scan_ev": 12.66, "correction_included_in_hse06_ev": 1.47, "bonds_of_the_added_C": "Si at 1.75, Si at 1.79, Si at 1.80 Å", "unpaired_electrons_tried_in_either_method": [0], "starts": {"HSE06": 1, "r²SCAN": 7}, "largest_force_ev_per_angstrom": 0.029, "relaxed_positions_of_atoms_that_moved_over_0.15_angstrom": {"N4": [2.18, 9.83, 9.29], "N13": [0.15, 0.66, 4.15], "N16": [-0.32, 2.94, 0.22], "O28": [1.64, 9.69, 5.43], "O31": [3.06, 11.36, 3.86], "O40": [0.56, 2.9, 2.77], "O41": [11.28, 8.7, 9.93], "O44": [0.91, 8.37, 7.45], "O56": [10.78, 0.94, 10.23], "O61": [1.42, 9.64, 2.79], "O64": [10.75, 8.88, 5.71], "Si78": [1.55, 10.63, 4.1], "Si83": [0.62, 9.39, 8.69], "Si91": [0.31, 9.56, 6.4], "Si97": [10.24, 0.73, 8.64], "Si103": [0.33, 2.26, 4.28], "C110": [11.46, 10.75, 7.86]}}], "notes_on_the_results": {"warnings": ["HSE06 often shares a hole between two O in silica, as at five of our six sites of Al there, where spin resonance finds it on one."]}}